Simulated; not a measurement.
{"formula": "LiIn", "space_group": "Fd-3m", "property": "sound speeds, the Debye temperature, and rough estimates of the thermal conductivity", "method": {"name": "Christoffel's equation for sound, starting from the crystal as relaxed in r²SCAN+D4", "program": "dft", "run_in": "r²SCAN+D4", "by_quantity": ["Debye temperature, longitudinal speed of sound, transverse speed of sound: r²SCAN+D4, from the elastic constants"], "in_general": "The elastic constants, from strained cells in the ground state's own method, give the speeds and the Debye temperature. Cahill's model gives the conductivity of a glass, and Slack's formula a rough one for the crystal, with no scattering calculated and the anharmonicity guessed from Poisson's ratio. In our test on 51 measured crystals, with r²SCAN's elastic constants, Slack's was typically off by a factor of 2.6, either way. The ground state's own program gives the stresses. Our own scripts fit the elastic constants to them, and apply the published formulas."}, "values": {"longitudinal_sound_speed_of_a_polycrystal_in_km/s": 3.65, "shear_sound_speed_of_a_polycrystal_in_km/s": 2.01, "Debye_mean_of_the_sound_speeds_in_km/s": 2.13, "highest_sound_speed_in_any_direction_in_km/s": 4.25, "lowest_sound_speed_in_any_direction_in_km/s": 1.23, "acoustic_impedance_of_a_polycrystal_in_MRayl": 18.7, "Debye_temperature_from_the_elastic_constants_in_K": 235, "least_lattice_thermal_conductivity_at_300_K_by_Cahill's_model_in_W/(m_K)": 0.56, "lattice_thermal_conductivity_at_300_K_by_Slack's_formula_in_W/(m_K)": null}, "structure": {"origin_choice": 2, "cell": {"a": 6.802}, "sites": [["Li", "8a", 0.125, 0.125, 0.125], ["In", "8b", 0.375, 0.375, 0.375]], "relaxed_in": "r²SCAN+D4", "starting_structure": "a measured one from the Crystallography Open Database"}, "notes_on_the_results": {"notes": ["Sound, from the elastic constants by the DFT code's r²SCAN+D4: in a polycrystal 3.65 km/s lengthwise and 2.01 in shear, from a bulk modulus of 40.8 GPa, a shear modulus of 20.7 GPa and a density of 5.14 g/cm³. Its acoustic impedance is 18.7 MRayl.", "The three waves' speeds in km/s are 3.15, 2.76 and 2.76 along a. Over all directions they range from 1.23 to 4.25.", "Debye temperature: 235 K, from a mean speed of 2.13 km/s, which is over the single crystal's directions and weights the slowest waves most.", "Cahill's model gives 0.56 W/(m K) at 300 K for the conductivity that its lattice would have as a glass, which is roughly the least that it could have.", "In r²SCAN+D4 it is a metal, whose electrons carry and scatter heat, so Slack's estimate is left out.", "A scan of these strained cells with the program dftd4 found no sharp step in D4."]}, "run_times": {"this_calculation": ["r²SCAN+D4 relaxation in a fixed cell for the elastic constants, 2 runs (4 atoms, 15×15×15 k-mesh, 3 steps): 25 to 28 s each on 16 vCPUs (Intel Xeon).", "r²SCAN+D4 relaxation in a fixed cell for the elastic constants (4 atoms, 15×15×15 k-mesh, 1 step): 7 s on 4 vCPUs (Intel Xeon).", "dftd4, D4 dispersion coefficients under strain (4 atoms): 1 s on 4 vCPUs (AMD EPYC).", "Together these used 15 vCPU-minutes."]}}